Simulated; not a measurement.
{"formula": "Cs4NaAu3", "space_group": "Pmm2", "property": "orbital make-up of the electronic states", "method": {"name": "r²SCAN, with Löwdin's projections of the states", "program": "our DFT code", "known_error": "In our tests on 61 crystals, our DFT code and VASP agreed within 0.05 eV on a centre and 1 point on a share nine times in ten, but another choice of orbitals often changes a share by 10 to 60% of itself, and typically moves a centre by 0.1 eV, or by 0.3 for an early metal's d and 0.7 for a metal's p."}, "notes": ["Our DFT code projects the states on free atoms' orbitals, made orthogonal by Löwdin's method, and our own script averages over energy, so counts and shares are approximate.", "A shell's centre is the mean energy of the middle 80% of its filled states, over all its element's atoms, and its marks are the means around their 10% and 90% points. Its count includes its share of the bonds, so a formally empty shell has one too.", "Energies are from the Fermi level, and states are counted down to −12 eV, or −17 for Cs 5p. A shell may have gaps between its marks, so its centre is a mean and needn't be a level. Weight in a distant band can pull a mark far out, and the centre too.", "Densities of states are of both spins, and are converged to about 5%, except beside narrow peaks and in dips. Those at the Fermi level are averaged over about 0.1 eV, so beside a steep edge they take in its tail.", "The empty d shell of Cs isn't projected on, though those of Ca, Sr and Ba are. So the other atoms' figures take in part of that weight, and can read up to about a fifth higher than they would beside one of those three.", "These states are calculated without spin–orbit coupling, which would split Au 5d and Cs 5p."], "caution": "Some of these results are doubtful; see the notes after them.", "values": {"filled_shells": {"Cs 5p": {"electrons_per_atom": 6.0, "centre_eV": -10.45, "lower_mark_eV": -10.7, "upper_mark_eV": -10.1}, "Au 5d": {"electrons_per_atom": 9.9, "centre_eV": -3.8, "lower_mark_eV": -4.3, "upper_mark_eV": -3.2}}, "states_at_the_fermi_level_per_eV_per_atom": 0.26, "mean_states_per_eV_per_atom_in_ranges_from_the_fermi_level": {"−1.5 to 0 eV": 0.27, "−0.3 to 0 eV": 0.38, "0 to 0.3 eV": 0.22, "0 to 1.5 eV": 0.55}, "shares_at_the_fermi_level_percent": {"Au 5d": 1, "the rest": 99}, "states_at_the_fermi_level_per_eV_per_atom_of_its_element": {"Au 5d": 0.006}}, "structure": {"cell": {"a": 5.14, "b": 5.19, "c": 13.53}, "sites": [["Cs", "1a", 0, 0, 0], ["Cs", "1b", 0, 0.5, 0.4461], ["Cs", "1c", 0.5, 0, 0.2499], ["Cs", "1d", 0.5, 0.5, 0.7777], ["Na", "1a", 0, 0, 0.6497], ["Au", "1b", 0, 0.5, 0.1789], ["Au", "1c", 0.5, 0, 0.539], ["Au", "1d", 0.5, 0.5, 0.0653]], "relaxed_in": "r²SCAN", "starting_structure": "a calculated one from the Alexandria database"}, "ground_state": {"method": "r²SCAN", "program": "our DFT code", "energy_above_hull_meV_per_atom": 43, "magnetic_order": "none"}, "notes_on_the_results": {"notes": ["Within 1.5 eV of the Fermi level the density of states, per eV and atom and averaged over about 0.1 eV, is highest (0.96) at the upper end of that range. Within 1.5 eV of the Fermi level it is lowest (0.099) at −0.90 eV.", "The rest of the states lies in shells that aren't named, such as most elements' outer s, or in no orbital, as between the atoms. At the Fermi level it is so large that the named shells are a poor description. Most metals' empty p shells aren't projected on, so their neighbours' counts and shares take in part of that weight."]}, "run_times": {"this_property": ["Our DFT code, r²SCAN single point with density of states (8 atoms, 147 k-points, 845-point k-mesh for the density of states): 55 s on 16 vCPUs (Intel Xeon)."]}}